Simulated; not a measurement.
{"formula": "Ag2ZnO4", "space_group": "I4_1/a", "property": "point defect", "of": {"defect": "O vacancy"}, "method": {"name": "DD-RSH-CAM supercell at one k-point, with the atoms held where r²SCAN left them after a search in PBEsol, and corrected for its size", "program": "VASP 6.6.1, with our DFT code for the band gap and the permittivities, and pydefect 0.10.1 for the correction", "known_error": "Seven anion vacancies' levels were 0.2 eV from measured ones on average."}, "notes": ["In our tests on nine oxides of Zn, Cd or main-group metals, DD-RSH-CAM's gap was always wider than the measured one, by 0.7 eV on average. So this gap may be too wide, and levels may lie nearer one edge or both than is given.", "The remaining notes are on the crystal's structure and ground state.", "The gap of an oxide of Zn, Cd, In or tetravalent Sn in r²SCAN is often half the real one."], "caution": "Some of these results are doubtful; see the notes after them.", "structure": {"origin_choice": 2, "cell": {"a": 5.584, "c": 10.382}, "sites": [["Ag", "8c", 0, 0, 0], ["Zn", "4b", 0, 0.25, 0.625], ["O", "16f", 0.1885, 0.0622, 0.8381]], "relaxed_in": "r²SCAN", "starting_structure": "a guess, made by putting other elements into a structure that a learned potential had relaxed, and scaling its cell"}, "values": {"host_band_gap_eV": 2.53, "stable_charges": null, "transition_levels": [{"charges": "+2/+1", "above_valence_band_eV": 0.58, "below_conduction_band_eV": 1.95}, {"charges": "+1/-1", "above_valence_band_eV": null, "below_conduction_band_eV": null}, {"charges": "-1/-2", "above_valence_band_eV": 2.14, "below_conduction_band_eV": 0.39}]}, "ground_state": {"method": "r²SCAN", "program": "our DFT code", "energy_above_hull_meV_per_atom": 115, "magnetic_order": "none"}, "notes_on_the_results": {"notes": ["The perfect crystal gains by a distortion that a defect or a carrier set off in another calculation, so it is probably unstable at 0 K, and these numbers are for the undistorted form.", "Charges from +2 to −2 were calculated, in a supercell of 70 atoms whose images lie 10.2 Å apart. There, at one mean-value k-point, away from Γ, VASP relaxed 13 defect structures with PBEsol, and then, with r²SCAN, the best at each charge that the defect held. A relaxation stops, often at its first step in the second functional, once it is predicted to gain under 4 meV more in the first or 8 meV in the second, and that gain is counted. One that runs out of steps may have up to 50 meV left. The size correction (after Kumagai and Oba) uses a static permittivity taken as 14 to 140 by axis. In our DFT code's perturbation theory with r²SCAN a polar vibration is imaginary, at 34i cm⁻¹, so the crystal has no static permittivity of its own, and that vibration is taken as real and very soft.", "VASP then ran DD-RSH-CAM on five of the defect's structures and on the perfect cell, with the atoms held. Those are the states that were stable in r²SCAN or might become so, and the hybrid hasn't tested any other charge. The valence-band top is the perfect cell's highest level, moved by r²SCAN's step from its k-point to the true top, and the gap of 2.5 eV is DD-RSH-CAM's by our DFT code. DD-RSH-CAM's share of exact exchange falls from 100% at short range to 10% at long range, which is the inverse of the crystal's electronic permittivity, and is half way between at 0.3 Å.", "At a charge of 0 it was run only without spin, between two states that have spin. So a lower state there may have been missed, and the level that skips it isn't settled.", "As the Fermi level rises through the gap, the defect's charge seems to go from +2 to +1, then −1, then −2. (+2/+1) lies 0.58 eV above the valence-band top and 1.95 eV below the conduction-band bottom. (+1/−1) isn't settled, and came out 1.45 eV above the valence-band top and 1.08 eV below the conduction-band bottom. It takes more than one electron at once, but there the charge 0 lies 0.08 eV higher, so near that a negative U isn't shown. (−1/−2) lies 2.14 eV above the valence-band top and 0.39 eV below the conduction-band bottom.", "Counting from the valence-band top, the study from r²SCAN's energies, in HSE06's gap of 2.2 eV, has (+2/+1) at 1.01 eV; (+1/0) at 1.10 eV; (0/−1) at 1.52 eV; (−1/−2) at 1.88 eV. That puts (+2/+1) 1.17 eV, (+1/0) 1.08 eV, (0/−1) 0.66 eV and (−1/−2) 0.30 eV below HSE06's conduction-band bottom. Not all of that study's levels are settled.", "At a charge of +2, its 2 nearest Ag (at first 2.01 Å away) move by under 0.05 Å on average, and its nearest Zn (at first 2.07 Å away) moves about 0.4 Å outwards. At a charge of +1, with one unpaired electron and 68% of the atoms' spin on three O and one Ag, its 2 nearest Ag (at first 2.01 Å away) move about 0.05 Å inwards, and its nearest Zn (at first 2.07 Å away) moves about 0.35 Å outwards. At a charge of −1, with one unpaired electron and 79% of the atoms' spin on two Ag and five O, its 2 nearest Ag (at first 2.01 Å away) move about 0.25 Å inwards, and its nearest Zn (at first 2.07 Å away) moves about 0.35 Å outwards. At a charge of −2, its 2 nearest Ag (at first 2.01 Å away) move by 0.1 to 0.4 Å inwards, and its nearest Zn (at first 2.07 Å away) moves about 0.35 Å outwards.", "At a charge of +2, DD-RSH-CAM leaves a force of 0.8 eV/Å, net of any in the perfect cell, on an atom, so that state might gain up to some tenths of an eV by relaxing."]}, "run_times": {"this_property": ["Our DFT code, r²SCAN DFPT permittivity and Born charges with their ground state (14 atoms, 128 k-points, further k-points of its own for the field's response): 17 s on 16 vCPUs (AMD EPYC).", "Our DFT code, RPA@r²SCAN dielectric matrix at one q-point with its ground state (14 atoms, 4 k-points, 675 empty bands, 150 eV screening cutoff): 9 s on 16 vCPUs (AMD EPYC).", "Our DFT code, DD-RSH-CAM single point (14 atoms, 5×5×5 k-mesh): 1.8 min on 16 vCPUs (Intel Xeon).", "Our DFT code, DD-RSH-CAM's screened stand-in single point with band energies (14 atoms, 5×5×5 k-mesh, bands at 3 k-points): 2.4 min on 16 vCPUs (Intel Xeon).", "Our DFT code, r²SCAN single point (14 atoms, 4×4×4 k-mesh): 7 s on 4 vCPUs (AMD EPYC).", "Our DFT code, HSE06 single point with band energies (14 atoms, 5×5×5 k-mesh, bands at 3 k-points): 66 s on 16 vCPUs (AMD EPYC).", "Our DFT code, r²SCAN single point with band energies (14 atoms, 128 k-points, bands at 4 k-points): 10 s on 4 vCPUs (AMD EPYC).", "Our DFT code, r²SCAN DFPT Γ-point phonons, permittivity and Born charges with their ground state (14 atoms, 128 k-points, further k-points of its own for the field's response): 42 s on 16 vCPUs (AMD EPYC).", "Our DFT code, r²SCAN DFPT Γ-point phonons with their ground state (14 atoms, 600 k-points): 2.2 min on 16 vCPUs (AMD EPYC).", "pydefect, finite-size charge corrections, 18 runs: 2 to 4 s each on 4 vCPUs, summing to 53 s.", "Its runs, timed or not, include those on the perfect crystal, and the semilocal search for the defect's structures."]}}